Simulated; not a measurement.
{"material": "amorphous SiO₂/largely crystalline HfO₂ with an oxide layer of Tl", "family": "dipole layers between amorphous silica and largely crystalline hafnia", "design": {"dopant": "Tl", "codopant": null, "share": 50}, "added_cations_1e14_per_cm2": {"Tl": 7.26}, "method": "Learned potentials made this structure. NEP89 quenched the two films, and PET-MAD relaxed them, and then, with every mass set to 25 u, melted the middle of the stack at 5000 K, held it at 3200 K for 4.5 ps, cooled it to 1400 K in 9 ps and then to 100 K, and relaxed it. r²SCAN at 500 eV (PAW, Γ point, dipole correction) then relaxed it for up to 12 steps, towards 0.12 eV/Å. Atoms tagged 0 stayed where the potentials put them, and those tagged 2 moved as one body. The undoped stacks' and crystalline oxides' values were calculated beforehand in the DFT code, with the same PAW files. A threshold shift is the vacuum step of a blank, which is the same stack with a layer of HfO₂, less this stack's.", "check_against_measurements": "This method missed its check: for six elements, differences between mean shifts were 0.32 V off, where 0.25 was allowed and predicting no change gives 0.44. That supports a large change's direction, and not its size. The other quantities are unchecked. No measured shift was compared for Tl.", "limits": "There is no silicon channel, gate metal or fixed charge, and the layer was put at the interface by hand. The potentials have no explicit long-range electrostatics. PET-MAD's energies favour large dipoles more than r²SCAN's do, so it probably exaggerates differences between layers. The slab's free faces can set its gap. The melt's height is fixed by an assumed volume for each oxide, which the added thickness mostly repeats.", "note": "This is one small glass. Its step scatters from glass to glass by 0.6 to 1.2 V, depending on the layer, so only the mean of many is a prediction. A state's shares are as the DFT code divides it among the atoms, and another division would give other shares.", "zero_of_the_shifts": "The blank only adds HfO₂ to HfO₂, which should shift nothing, yet its vacuum step lies 0.26 ± 0.05 V from that of the stack with no layer, for an unknown cause. So the zero of these shifts is unsure by about that much, and those from the blank were mostly more negative than the measured ones.", "threshold_shift_of_all_cells_V": {"mean": -1.111, "standard_error": 0.082, "cells": 122, "mean_from_the_stack_with_no_layer": -0.859}, "r2SCAN": {"vacuum_step_hafnia_less_silica_eV": -0.01, "slab_gap_eV": 3.029, "highest_filled_state_shares": {"O": 0.65, "Si": 0.01, "Hf": 0.04, "Tl": 0.3}, "lowest_empty_state_shares": {"O": 0.32, "Si": 0.02, "Hf": 0.02, "Tl": 0.65}, "threshold_shift_V": -1.692, "largest_force_left_eV_per_angstrom": 0.102, "dopants": {"Tl": {"effective_coordination_number": 3.61, "oxygen_bond_angstrom": 2.69, "share_of_its_oxygens_on_Si": 0.67, "share_of_its_oxygens_on_Hf": 0.52}}, "Si_O_Si_bridges": 43, "oxygens_on_one_Si": 10, "O_O_bonds": 0}, "structure_from_the_learned_potentials": {"cell_angstrom": [10.5, 10.5, 29.0], "elements": "O O O O O Si Si Si Si O Si Si O O O O O O O O Si Si O O Si Si O O O O Si O O Si Si O O Si O O Si Si Si Si O Si O O O O O O Si Si O O O Si O O O O O Si O O O O O Si O O Hf O Hf Hf Hf Hf O O O O O O O O O O O Hf O O O O O O O O O O O O O O Hf Hf Hf O O O O O Hf Hf Hf O O O O O Hf Hf Hf Hf Hf Hf O Hf O Hf Hf O O O O O Hf Hf O O Hf O O O O O O Tl Tl Tl Tl Tl Tl Tl Tl O", "tags": "011010011110010011100101011000111100001111111011100001110000000000111001221111211121211221222121121212211212212121211212122122221122111121222112111111111111", "positions_angstrom": [[1.5, 6.109, 8.612], [9.178, 8.636, 11.346], [3.186, 9.369, 10.637], [9.453, 1.032, 5.285], [9.678, 6.399, 12.72], [4.208, 8.184, 6.29], [9.647, 2.476, 6.08], [8.985, 6.98, 11.41], [2.354, 0.159, 11.111], [6.462, 1.021, 10.866], [6.932, 3.505, 9.251], [3.072, 6.487, 8.478], [7.533, 4.379, 7.981], [4.328, 1.254, 14.708], [8.498, 3.562, 5.666], [2.8, 2.696, 7.604], [2.233, 1.316, 9.927], [8.791, 1.299, 12.309], [5.036, 7.906, 11.812], [9.347, 2.106, 7.643], [7.524, 4.675, 6.395], [7.635, 2.019, 11.559], [7.769, 8.031, 7.723], [4.198, 3.088, 12.519], [6.704, 9.218, 7.753], [0.225, 7.087, 8.953], [7.391, 6.675, 11.292], [3.265, 4.152, 5.52], [8.193, 6.123, 6.01], [9.105, 8.671, 5.483], [3.487, 1.927, 13.487], [3.031, 0.78, 12.415], [9.351, 0.285, 9.736], [3.035, 5.246, 16.531], [9.963, 10.041, 5.796], [0.976, 9.902, 5.277], [5.645, 8.907, 6.568], [2.952, 1.328, 8.468], [2.301, 5.862, 15.25], [2.189, 2.43, 14.338], [6.157, 6.867, 12.377], [3.505, 7.856, 11.227], [10.178, 9.588, 10.509], [5.511, 3.892, 11.943], [9.73, 6.372, 10.031], [2.338, 2.895, 6.047], [0.796, 10.284, 11.461], [3.575, 6.778, 9.984], [6.786, 3.058, 12.512], [3.351, 7.867, 7.643], [0.69, 3.065, 5.915], [9.98, 10.101, 7.418], [4.397, 5.188, 6.158], [5.946, 0.72, 9.338], [6.064, 9.542, 9.211], [5.744, 4.02, 10.29], [5.934, 4.643, 5.955], [2.359, 10.478, 5.892], [3.961, 5.355, 7.726], [3.424, 9.337, 5.47], [2.252, 0.192, 7.524], [2.692, 1.472, 5.297], [4.458, 0.77, 8.732], [8.807, 7.499, 6.616], [10.143, 7.243, 7.48], [4.354, 6.725, 5.543], [0.522, 8.578, 9.529], [8.138, 3.04, 10.288], [6.423, 2.138, 8.589], [9.003, 0.622, 8.2], [7.481, 0.161, 7.77], [2.42, 7.457, 12.32], [4.009, 5.055, 23.294], [5.159, 3.304, 23.719], [8.351, 8.625, 19.581], [2.877, 1.671, 16.244], [0.294, 6.904, 18.434], [0.516, 10.34, 18.105], [10.409, 3.314, 23.723], [1.668, 10.33, 19.92], [4.122, 6.691, 19.644], [1.709, 3.351, 20.132], [2.717, 3.312, 23.67], [1.951, 5.442, 17.837], [5.48, 5.056, 21.905], [9.273, 3.348, 19.45], [9.417, 6.866, 19.938], [5.478, 8.557, 21.903], [10.406, 10.313, 23.718], [5.649, 10.301, 18.498], [7.964, 10.312, 23.669], [8.006, 8.561, 21.711], [5.48, 1.559, 21.9], [1.76, 1.705, 18.067], [2.714, 10.309, 23.666], [9.48, 10.293, 19.864], [9.465, 5.528, 17.835], [2.758, 1.564, 21.711], [1.602, 0.091, 16.245], [2.756, 8.563, 21.706], [9.549, 1.137, 17.757], [5.156, 10.308, 23.716], [5.154, 6.806, 23.718], [4.384, 6.088, 16.924], [5.624, 6.928, 18.317], [1.344, 10.314, 22.193], [2.957, 1.625, 19.603], [8.007, 5.06, 21.714], [10.405, 6.81, 23.719], [3.473, 3.671, 16.591], [7.962, 6.814, 23.669], [6.644, 5.009, 18.042], [6.598, 3.308, 22.194], [8.45, 1.523, 19.47], [1.348, 3.314, 22.195], [4.442, 8.683, 18.022], [6.858, 6.802, 19.997], [8.009, 1.563, 21.712], [6.91, 8.608, 18.066], [7.966, 3.311, 23.67], [2.798, 5.009, 19.675], [4.007, 8.557, 23.292], [9.257, 8.561, 23.297], [5.74, 3.202, 18.329], [6.594, 6.808, 22.194], [9.26, 5.06, 23.298], [2.713, 6.813, 23.662], [4.012, 1.558, 23.294], [1.589, 6.765, 20.077], [8.271, 5.096, 19.489], [6.595, 10.309, 22.193], [0.229, 8.563, 21.907], [4.183, 10.376, 19.881], [6.908, 10.294, 20.06], [1.756, 8.436, 18.048], [6.719, 7.43, 13.762], [9.261, 1.563, 23.298], [3.035, 8.575, 19.566], [0.23, 1.566, 21.907], [2.758, 5.058, 21.709], [1.343, 6.812, 22.19], [9.753, 8.58, 17.975], [6.864, 1.527, 18.081], [0.228, 5.062, 21.905], [6.781, 3.29, 20.018], [4.14, 3.447, 19.465], [4.361, 1.378, 17.774], [8.253, 5.879, 14.837], [0.618, 8.21, 13.73], [10.395, 3.394, 17.028], [3.273, 8.404, 15.644], [1.894, 5.05, 13.057], [6.456, 9.938, 13.773], [10.209, 1.129, 14.364], [0.196, 3.568, 10.345], [5.442, 5.39, 12.53]]}, "structure_after_r2SCAN": {"cell_angstrom": [10.5, 10.5, 29.0], "elements": "O O O O O Si Si Si Si O Si Si O O O O O O O O Si Si O O Si Si O O O O Si O O Si Si O O Si O O Si Si Si Si O Si O O O O O O Si Si O O O Si O O O O O Si O O O O O Si O O Hf O Hf Hf Hf Hf O O O O O O O O O O O Hf O O O O O O O O O O O O O O Hf Hf Hf O O O O O Hf Hf Hf O O O O O Hf Hf Hf Hf Hf Hf O Hf O Hf Hf O O O O O Hf Hf O O Hf O O O O O O Tl Tl Tl Tl Tl Tl Tl Tl O", "tags": "011010011110010011100101011000111100001111111011100001110000000000111001221111211121211221222121121212211212212121211212122122221122111121222112111111111111", "positions_angstrom": [[1.5, 6.109, 8.612], [9.193, 8.656, 11.352], [3.234, 9.449, 10.506], [9.453, 1.032, 5.285], [9.672, 6.403, 12.713], [4.208, 8.184, 6.29], [9.647, 2.476, 6.08], [8.994, 7.002, 11.405], [2.365, 0.18, 11.058], [6.417, 1.044, 10.884], [6.961, 3.499, 9.214], [3.072, 6.487, 8.478], [7.533, 4.379, 7.981], [4.545, 1.664, 14.384], [8.498, 3.562, 5.666], [2.8, 2.696, 7.604], [2.206, 1.356, 9.901], [8.71, 1.335, 12.339], [5.04, 8.001, 11.772], [9.347, 2.106, 7.643], [7.524, 4.675, 6.395], [7.581, 2.059, 11.552], [7.769, 8.031, 7.723], [4.186, 3.179, 12.053], [6.704, 9.218, 7.753], [0.227, 7.084, 8.957], [7.396, 6.729, 11.238], [3.265, 4.152, 5.52], [8.193, 6.123, 6.01], [9.105, 8.671, 5.483], [3.585, 2.125, 13.161], [3.073, 0.819, 12.338], [9.361, 0.286, 9.734], [3.35, 5.957, 16.08], [9.963, 10.041, 5.796], [0.976, 9.902, 5.277], [5.645, 8.907, 6.568], [2.952, 1.328, 8.468], [2.56, 6.565, 14.832], [2.356, 2.8, 13.971], [6.163, 6.957, 12.317], [3.528, 7.956, 11.146], [10.198, 9.591, 10.507], [5.531, 4.036, 11.762], [9.733, 6.386, 10.034], [2.338, 2.895, 6.047], [0.822, 10.307, 11.434], [3.605, 6.803, 9.968], [6.758, 3.191, 12.417], [3.351, 7.867, 7.643], [0.69, 3.065, 5.915], [9.98, 10.101, 7.418], [4.397, 5.188, 6.158], [5.932, 0.722, 9.355], [6.072, 9.544, 9.215], [5.82, 4.192, 10.15], [5.934, 4.643, 5.955], [2.359, 10.478, 5.892], [3.961, 5.355, 7.726], [3.424, 9.337, 5.47], [2.252, 0.192, 7.524], [2.692, 1.472, 5.297], [4.458, 0.77, 8.732], [8.807, 7.499, 6.616], [10.143, 7.243, 7.48], [4.354, 6.725, 5.543], [0.524, 8.584, 9.513], [8.135, 3.0, 10.257], [6.411, 2.131, 8.59], [9.003, 0.622, 8.2], [7.481, 0.161, 7.77], [2.36, 7.659, 12.173], [4.517, 5.825, 22.81], [5.667, 4.074, 23.235], [8.786, 9.368, 19.093], [3.202, 2.366, 15.868], [0.732, 7.652, 17.979], [0.939, 11.046, 17.743], [10.917, 4.083, 23.239], [2.158, 11.07, 19.49], [4.608, 7.468, 19.182], [2.21, 4.121, 19.647], [3.225, 4.081, 23.186], [2.312, 6.159, 17.409], [5.987, 5.825, 21.421], [9.724, 4.105, 18.896], [9.887, 7.605, 19.482], [5.986, 9.327, 21.419], [10.913, 11.082, 23.234], [6.092, 11.061, 18.008], [8.471, 11.081, 23.185], [8.513, 9.33, 21.227], [5.988, 2.328, 21.416], [2.152, 2.4, 17.667], [3.222, 11.078, 23.182], [9.954, 11.047, 19.403], [9.866, 6.327, 17.318], [3.266, 2.333, 21.227], [1.932, 0.733, 15.858], [3.264, 9.332, 21.222], [9.968, 1.838, 17.262], [5.664, 11.077, 23.232], [5.662, 7.575, 23.234], [4.728, 6.717, 16.526], [6.051, 7.673, 17.816], [1.852, 11.083, 21.709], [3.433, 2.397, 19.142], [8.515, 5.829, 21.23], [10.913, 7.58, 23.235], [3.682, 4.362, 16.018], [8.47, 7.584, 23.185], [7.093, 5.771, 17.547], [7.105, 4.077, 21.71], [8.897, 2.268, 18.97], [1.855, 4.084, 21.711], [4.873, 9.438, 17.512], [7.331, 7.576, 19.478], [8.517, 2.333, 21.228], [7.341, 9.364, 17.568], [8.474, 4.081, 23.186], [3.283, 5.786, 19.203], [4.514, 9.326, 22.808], [9.765, 9.33, 22.813], [6.223, 3.961, 17.856], [7.101, 7.577, 21.71], [9.768, 5.83, 22.814], [3.22, 7.582, 23.178], [4.52, 2.327, 22.81], [2.074, 7.532, 19.603], [8.73, 5.865, 18.991], [7.103, 11.078, 21.709], [0.736, 9.332, 21.423], [4.669, 11.126, 19.403], [7.391, 11.063, 19.549], [2.182, 9.181, 17.614], [6.789, 7.461, 13.695], [9.768, 2.332, 22.814], [3.502, 9.329, 19.1], [0.738, 2.336, 21.423], [3.266, 5.827, 21.225], [1.85, 7.581, 21.706], [10.17, 9.32, 17.516], [7.312, 2.28, 17.573], [0.736, 5.831, 21.421], [7.261, 4.045, 19.525], [4.612, 4.237, 18.944], [4.782, 2.164, 17.329], [8.161, 5.617, 14.582], [0.691, 8.235, 13.867], [10.828, 4.17, 16.569], [3.567, 9.271, 15.191], [1.967, 5.313, 12.856], [6.95, 9.987, 13.737], [10.364, 1.488, 14.465], [0.179, 3.378, 10.72], [5.413, 5.49, 12.439]]}, "run_times": ["melt and quench of 2 cells with the learned potential PET-MAD, 64 runs (156 atoms): 1,839 to 5,260 s each on 4 vCPUs (AMD EPYC, Intel Xeon).", "r²SCAN relaxation, 122 runs (156 atoms): 89 to 1,435 s each on 16 vCPUs (AMD EPYC, Intel Xeon).", "HSE06 single point, 4 runs (156 atoms): 441 to 870 s each on 16 vCPUs (AMD EPYC, Intel Xeon)."]}